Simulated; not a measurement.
{"film": "amorphous In–Zn oxide (In:Zn = 1:1)", "defect": "one added H", "method": "Plane-wave PAW DFT in VASP 6.6.1, with the potentials In_d, Ga_d_GW, Zn, O and H, at 450 eV, in a periodic amorphous cell of about 72 metal atoms, made self-consistent at the one k-point (¼, ¼, ¼). Each run begins with a rough one in PBEsol, which in a charged cell gives a BRMIX warning, as it starts from neutral atoms. Every run is a single point at a structure that r²SCAN relaxed in our DFT code, in a cell that a learned potential had quenched. A defect's structure is a minimum from a search about one site. It needn't be the lowest there, nor its charge the stable one. The cell has one defect for about 100 O, and a uniform background cancels any charge. Its O are matched to the perfect film's by the least movement, which also names any vacant site, and a distance from the defect is from the nearest of that site and its H. r²SCAN and LAK are meta-GGAs, and HSE06 is a screened hybrid. A shift is a core electron's binding energy, as XPS sees it, less its element's mean in the perfect cell. An initial-state shift has no hole, and is that of the depth of r²SCAN's 1s level, for the metals too. A shift with the hole comes from the cost in total energy of taking an electron from one atom's O 1s, In 3d, Ga 2p or Zn 2p shell and out of the cell, while the valence electrons relax, without spin, and the atoms and the other core electrons are held. That cost less the 1s level's depth is set against its mean over eight O, or two atoms of that metal, drawn at random from the perfect cell, and the difference is added to the initial-state shift. A defect's cell is aligned with the perfect one on the levels of the half of the atoms that lie furthest from the defect. The atoms described are any hydroxyl's O, the nearest metal to any H on metal and, where electrons are trapped, the nearby metal or pair of metals whose spheres gain most s electrons in r²SCAN. Beside an H, those must also match the metals that hold the electrons in our DFT code. If that leaves no O or no metal, the most changed one is added, which is that within 4 Å whose 1s level the defect moves most, up or down. In, Ga and Zn count as bonded to O within 2.65, 2.35 and 2.5 Å, and to H within 2.45, 2.2 and 2.25, and H to O within 1.3.", "film's_making": "The film is modelled by 7 cubic, periodic and stoichiometric cells of 162 atoms, with no surface and no hydrogen of their own. A learned potential cooled each from a melt, at 10 K/ps from 1,900 to 700 K, at no pressure. 5 more of this film's cells were dropped for beginning to crystallise. r²SCAN relaxed the cells to zero pressure, though a cube keeps a shear stress of about 1 GPa, and aged them: it put a vacancy (neutral, and +2) or a proton at each O, or a hydride beside each metal atom, relaxed, undid that and relaxed again, and kept any form that was over 0.04 eV lower with no O–O or metal–metal bond. A wider search can still find lower ones. A sputtered or ALD film isn't made so, and its structure may differ.", "known_errors": "An initial-state shift can have the wrong sign beside a defect: in our first 450 or so defects, r²SCAN's hole added 0.4 to 1.0 eV at a hydroxyl, and took 0.3 to 1.0 eV from a metal with trapped electrons, 0.2 ± 0.1 from a hydride's metal and 0.1 ± 0.2 from an O beside a vacancy. Beside a charged defect that was alone, with no free carriers, the shifts would be roughly 0.2 eV higher for each positive charge and lower for each negative one, which can be 100% of them, and that isn't added. The few drawn atoms leave the zero of the shifts with a hole unsure by about 0.04 eV, or 8% of a shift of 0.5 eV. In five defects' cells, a cutoff of 600 eV or four k-points moved r²SCAN's shifts by at most 0.01 eV, or 2% of their mean size. Between gases, such shifts were within about 5% of those of PySCF with all electrons, though each metal had only two or three gases. No larger cell was tried, and no second code has repeated a film.", "lab_check": "Against hydroxyls' measured O 1s shifts in eight crystalline hydroxides and oxyhydroxides, r²SCAN's were 14% (0.16 eV) off on average, mostly too small, which passes our bar of 25%. LAK's and HSE06's were 12% off. In amorphous InGaZnO₄, ZnGa₂O₄ and ZnAl₂O₄, seven separations of O 1s from a metal's line, less the same in that metal's own oxide, were 92% (0.23 eV) off in r²SCAN, which misses that bar, though the sources themselves scatter by 0.1 to 0.3 eV. The shifts of metal–metal bonds in GaSe and InSe had the right sign and were 33% too small, but are too few for a test. No shift at a vacancy or a hydride was checked.", "series": "XPS shifts: added H atoms in amorphous In–Zn oxide (In:Zn = 1:1)", "cell": {"name": "cell 2, site 108", "atoms_with_no_defect": "In36 Zn36 O90", "side_Å": 12.77, "film's_density_g/cm³": 6.32}, "charge": "−1", "hydrogen_is": "a hydroxyl", "atoms_within_4_Å_of_the_defect_or_described_below,_by_their_numbers_in_this_cell,_xyz_in_Å": "H 162: 0.00 0.00 0.00; O 79: 0.38 -0.83 -0.32; O 152: -0.03 1.77 -1.42; In 29: 2.61 -0.75 -0.14; In 16: 0.74 0.11 -2.63; In 21: -0.84 -2.72 0.24; O 72: 2.59 0.85 1.19; In 31: -1.62 -0.76 2.48; Zn 51: -2.25 1.55 1.45; O 89: -3.08 0.94 -0.35; O 99: -1.34 -0.01 -3.00; O 160: -2.34 -2.20 -1.14; In 15: -2.09 1.75 -2.08; O 108: 2.50 -0.85 -2.19; O 88: -1.16 3.12 1.02; O 125: 0.52 -0.48 3.49; O 124: -0.68 -2.69 2.30; Zn 70: 2.74 2.52 0.21; Zn 62: -3.64 -0.93 -0.44; O 107: 0.69 -3.68 -0.77; In 11: 0.13 3.74 -0.93", "about_this_form": ["In r²SCAN this form's highest filled level lies over the conduction edge or within 0.3 eV of it, so in a larger cell the band may take its electrons.", "Its H is bonded as at charge +1, and metals nearby trap the two further electrons. Except in Ga-rich films with no In, such forms nearly always lie over their site's form at +1 in HSE06, even with the Fermi level at the conduction edge.", "The film doesn't go back once this defect is undone, so its changes include a lasting rearrangement."], "atoms": [{"line": "O 1s of atom 79", "is": "a hydroxyl's O", "neighbours_(and_how_many_O_each_metal_has)": "In at 2.24 Å (5 O), In at 2.31 Å (5 O), In at 2.52 Å (6 O); H at 0.971 Å", "from_the_defect_Å": 0.97, "in_the_perfect_film": "Zn at 1.89 Å (4 O), In at 2.05 Å (5 O), In at 2.14 Å (5 O)", "moved_from_there_Å": 1.68, "initial-state_shift_in_r²SCAN_eV": 0.67, "of_which_the_change_from_the_perfect_film_eV": 0.81, "shift_with_the_hole_eV": {"r²SCAN": 1.39, "LAK": 1.54, "HSE06": 1.38}}, {"line": "In 3d of atom 31", "is": "a metal with a share of the trapped electrons", "neighbours": "O at 2.09, 2.15, 2.38 and 2.54 Å; nearest metal Zn at 2.61 Å", "from_the_defect_Å": 3.06, "in_the_perfect_film": "O at 2.01, 2.05, 2.16, 2.25 and 2.38 Å; nearest metal In at 2.91 Å", "moved_from_there_Å": 0.57, "s_electrons_gained_in_r²SCAN": 0.16, "initial-state_shift_in_r²SCAN_eV": 0.13, "of_which_the_change_from_the_perfect_film_eV": -0.18, "shift_with_the_hole_eV": {"r²SCAN": -0.39, "LAK": -0.4, "HSE06": -0.46}}, {"line": "Zn 2p of atom 51", "is": "a metal with a share of the trapped electrons", "neighbours": "O at 1.96, 2.07 and 2.09 Å; nearest metal In at 2.61 Å", "from_the_defect_Å": 3.09, "in_the_perfect_film": "O at 1.89, 1.97, 2.06 and 2.08 Å; nearest metal In at 2.94 Å", "moved_from_there_Å": 1.71, "s_electrons_gained_in_r²SCAN": 0.06, "initial-state_shift_in_r²SCAN_eV": 0.66, "of_which_the_change_from_the_perfect_film_eV": 0.39, "shift_with_the_hole_eV": {"r²SCAN": 0.15, "LAK": 0.09, "HSE06": 0.09}}], "other_atoms_within_4_Å": {"columns": "the atom (and its neighbours), its distance from the defect in Å, its initial-state shift in r²SCAN, and the change in that from the perfect film, in eV", "rows": ["O 152 (In3, was In3Zn) 2.27 -0.24 -0.65", "In 29 (5 O, was 4 O) 2.72 0.04 -0.20", "In 16 (6 O, was 5 O) 2.74 0.21 -0.26", "In 21 (5 O) 2.86 -0.02 0.04", "O 72 (In3Zn, was In2Zn) 2.98 -0.02 -0.09", "O 89 (InZn3) 3.24 -0.02 0.01", "O 99 (In4) 3.28 0.05 -0.12", "O 160 (In2Zn2) 3.40 0.10 0.15", "In 15 (6 O) 3.43 -0.48 -0.10", "O 108 (In3) 3.43 -0.29 -0.37", "O 88 (In2Zn2) 3.48 0.06 -0.17", "O 125 (In3Zn) 3.57 -0.30 -0.16", "O 124 (In3, was In4) 3.60 -0.03 -0.14", "Zn 70 (4 O) 3.72 0.20 0.03", "Zn 62 (4 O) 3.78 -0.21 -0.16", "O 107 (In2Zn2, was In2Zn) 3.82 -0.20 0.03", "In 11 (5 O) 3.86 0.18 0.03"]}, "initial-state_shifts_in_r²SCAN_of_the_cell's_89_O_other_than_a_hydroxyl's": {"mean_change_from_the_perfect_film_of_the_10_within_4_Å_eV": -0.15, "greatest_eV": {"here": 0.55, "at_the_same_sites_in_the_perfect_film": 0.64}, "number_over_+0.8_eV": {"here": 0, "at_the_same_sites_in_the_perfect_film": 0}}, "rough_addition_to_the_shifts_beside_the_defect_if_it_were_alone,_with_no_background_or_free_carriers,_as_a_point_charge_in_the_film's_calculated_static_permittivity_eV": -0.18, "mean_seconds_for_one_hole_on_16_vCPUs,_with_the_last_two_starting_from_r²SCAN's_orbitals": {"the start in PBEsol": 204, "r²SCAN": 472, "LAK": 481, "HSE06": 2409}, "run_times": ["r²SCAN ground state, with core levels and field gradients, in VASP, 2 runs (162 to 163 atoms): 563 to 1,083 s each on 16 vCPUs (AMD EPYC, Intel Xeon).", "single points with a core hole in r²SCAN, then LAK, then HSE06, in VASP, 3 runs (163 atoms): 2,657 to 4,364 s each on 16 vCPUs (AMD EPYC, Intel Xeon).", "LAK ground state, with core levels and field gradients, in VASP (163 atoms): 637 s on 16 vCPUs (AMD EPYC).", "HSE06 ground state, with core levels and field gradients, in VASP (163 atoms): 3,105 s on 16 vCPUs (Intel Xeon)."]}